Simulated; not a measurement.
{"formula": "Zn2MnI6", "space_group": "C2/m", "property": "relaxed structure and formation energy", "method": {"name": "r²SCAN+U+rVV10 (U = 1.7 eV on Mn)", "program": "our DFT code", "known_error": "On oxides and halides with a U in our tests, it missed measured formation enthalpies by 0.03 eV per atom and volumes by 2% on average. Its competing phases and elements may have used any of our builds. Put on one zero, their energies agreed within 0.13 meV per atom in nine of ten, but about one magnetic run in fifty ended in another state."}, "notes": ["A learned potential took the relaxation's first steps, and DFT finished it. No distortion of lower symmetry was looked for, except any that an order of spins or orbitals brings, so the crystal may be unstable against one.", "The values with spin–orbit coupling rest on a further run, with no atom moved and the spins started along c. All the others leave it out. In our tests on six compounds, our DFT code and VASP differed by 0.01 eV per atom on average in the coupling's effect on the formation energy.", "The hull is built from a list of measured and predicted phases of these elements, in the same method. Most of those were relaxed by a learned potential and then loosely by DFT, which in a few left the potential's cell as it was.", "The energies of the metals with a U, and of O₂, F₂ and Cl₂, each have a shift that is fitted to measured formation enthalpies.", "A label such as I1 counts that element's sites, in the structure's order.", "The formation energy is relative to hcp Zn, Mn's fitted energy and solid I₂.", "Our list of phases has no other structure of this formula, so none was compared.", "Its gap is called direct or indirect in the zone of the magnetic cell, which is twice as large as the crystal's primitive cell and folds its bands.", "In our tests on five chlorides and bromides, the gap in r²SCAN with a U was up to 1.5 eV too narrow.", "r²SCAN+U+rVV10 can choose the wrong magnetic order, or give one to a crystal that really has none."], "caution": "Some of these results are doubtful; see the notes after them.", "values": {"formation_energy_eV_per_atom": -0.69, "energy_above_hull_meV_per_atom": 41, "band_gap_eV": 2.38, "gap_is_direct": true, "least_direct_gap_eV": 2.38, "density_g_per_cm3": 4.91, "volume_Å3_per_atom": 35.59, "magnetic_order": "antiferromagnetic", "kind_of_order_is_decided_in_this_method": false, "net_moment_μB_per_formula_unit": 0.0, "formation_energy_with_spin_orbit_eV_per_atom": -0.674, "band_gap_with_spin_orbit_eV": 2.34, "dimensions_of_bonding": 2, "is_polar": false, "nearest_neighbours_Å": {"Zn–I": 2.6, "Mn–I": 2.84}, "neighbours": {"Zn": "4 I (1 at 2.60, 1 at 2.62 and 2 at 2.64 Å) [ZnI₄ tetrahedron, angles 101 to 115°]", "Mn": "6 I (4 at 2.84 and 2 at 3.15 Å) [MnI₆ octahedron, uneven bonds]", "I1": "2 Zn at 2.64 Å (102° apart) and 1 Mn at 3.15 Å", "I2": "2 Zn at 2.60 and 2.62 Å (79° apart)", "I3": "2 Mn at 2.84 Å (93° apart)"}, "shortest_distances_of_other_pairs_Å": {"Zn–Zn": 3.34}, "lowest_mixture_of_other_formulas": [{"formula": "ZnI2", "space_group": "I4_1/acd", "share_of_atoms": 0.667, "formation_energy_eV_per_atom": -0.673, "structure_is_from": "the Materials Project"}, {"formula": "MnI2", "space_group": "P-3m1", "share_of_atoms": 0.333, "formation_energy_eV_per_atom": -0.848, "structure_is_from": "the Materials Project"}], "energy_above_that_mixture_meV_per_atom": 41}, "structure": {"cell": {"a": 16.013, "b": 4.106, "c": 11.437, "beta": 121.56}, "sites": [["Zn", "4i", 0.4475, 0, 0.3299], ["Mn", "2a", 0, 0, 0], ["I", "4i", 0.1117, 0, 0.8409], ["I", "4i", 0.3675, 0, 0.4795], ["I", "4i", 0.3704, 0, 0.8311]], "relaxed_in": "r²SCAN+U+rVV10 (U = 1.7 eV on Mn)", "before_relaxation": {"source": "a calculated one from the Alexandria database", "space_group": "P-1", "cell": {"a": 4.154, "b": 8.846, "c": 10.658, "alpha": 73.61, "beta": 81.07, "gamma": 79.41}, "sites": [["Zn", "2i", 0.4668, 0.4269, 0.665], ["Mn", "1a", 0, 0, 0], ["I", "2i", 0.076, 0.6331, 0.1699], ["I", "2i", 0.4021, 0.7263, 0.5201], ["I", "2i", 0.4058, 0.0831, 0.1537]]}}, "notes_on_the_results": {"notes": ["The crystal's relaxation began in space group P-1 with 9 atoms in the primitive cell, and ended within 0.03 Å of the higher symmetry of space group C2/m.", "Through its 4 I, Zn shares an edge with 1 Zn, and corners with 2 Zn (Zn–I–Zn 102°) and 2 Mn. Through its 6 I, Mn shares edges with 2 Mn, and corners with 4 Zn.", "The strongest bonds, judged by their lengths, form layers, and the shortest contact between those is I–I at 4.15 Å.", "The magnetic order is undecided, since the lowest states are too close to rank with confidence.", "Occupations of the d shells' natural orbitals, out of 1 for each spin, with U = 1.7 eV on Mn: Mn, majority 1.00 × 5 and minority 0.14, 0.07, 0.03, 0.02 × 2."]}, "run_times": {"relaxation_and_ground_state": ["The learned potential PET-OMat, first guess at the structure, which DFT may not use (9 atoms): 7 s on 4 vCPUs (Intel Xeon).", "Our DFT code, r²SCAN+U+rVV10 single point, 6 runs (9 atoms, spin-polarised): from 8 s (20 k-points, light settings) to 13 s (30 k-points) on 4 vCPUs (Intel Xeon), summing to 61 s.", "Our DFT code, r²SCAN+U+rVV10 single point, 12 runs (spin-polarised, light settings): from 8 s (18 atoms, 12 k-points) to 22 s (18 atoms, 32 k-points) on 16 vCPUs (Intel Xeon), summing to 2.7 min.", "Our DFT code, r²SCAN+U+rVV10 relaxation, 7 runs (spin-polarised): from 14 s (9 atoms, 30 k-points, 4 steps) to 67 s (9 atoms, 144 k-points, 2 steps) on 16 vCPUs (Intel Xeon), summing to 4.1 min.", "Our DFT code, r²SCAN+U+rVV10 single point with band energies, 3 runs (18 atoms, spin-polarised): from 21 s (12 k-points, bands at 11 k-points) to 90 s (72 k-points, bands at 70 k-points) on 16 vCPUs (Intel Xeon), summing to 3.0 min.", "Our DFT code, r²SCAN+U+rVV10+SOC single point with band energies (18 atoms, 12 k-points, bands at 11 k-points): 58 s on 16 vCPUs (Intel Xeon).", "Together these used 3.0 vCPU-hours."]}}